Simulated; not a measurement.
{"material": "amorphous SiO₂/largely crystalline HfO₂ with an oxide layer of 75% Nb and 25% Dy", "family": "dipole layers between amorphous silica and largely crystalline hafnia", "design": {"dopant": "Dy", "codopant": "Nb", "share": 75}, "added_cations_1e14_per_cm2": {"Dy": 1.81, "Nb": 5.44}, "method": "Learned potentials made this structure. NEP89 quenched the two films, and PET-MAD relaxed them, and then, with every mass set to 25 u, melted the middle of the stack at 5000 K, held it at 3200 K for 4.5 ps, cooled it to 1400 K in 9 ps and then to 100 K, and relaxed it. r²SCAN in our DFT code at 500 eV (PAW, Γ point, dipole correction) then relaxed it for up to 12 steps, towards 0.12 eV/Å. Atoms tagged 0 stayed where the potentials put them, and those tagged 2 moved as one body. The undoped stacks' and crystalline oxides' values were calculated beforehand in our DFT code, with the same PAW files. A threshold shift is the vacuum step of a blank, which is the same stack with a layer of HfO₂, less this stack's. The learned potential is poor for open 4f shells, so it melted Y in place of Dy, and only the DFT relaxation tells the two apart. There Dy is trivalent, with its 4f electrons held in the core, so their levels are left out of the gap.", "check_against_measurements": "This method missed its check: for six elements, differences between mean shifts were 0.32 V off, where 0.25 was allowed and predicting no change gives 0.44. That supports a large change's direction, and not its size. The other quantities are unchecked. Measured with Dy alone, in other stacks: about −0.25 V from a 1 nm cap, of which an unknown share reached the interface (Van Elshocht et al., Journal of Vacuum Science and Technology B 27, 209, 2009). No measured shift was compared for Nb.", "limits": "There is no silicon channel, gate metal or fixed charge, and the layer was put at the interface by hand. The potentials have no explicit long-range electrostatics. PET-MAD's energies favour large dipoles more than r²SCAN's do, so it probably exaggerates differences between layers. The slab's free faces can set its gap. The melt's height is fixed by an assumed volume for each oxide, which the added thickness mostly repeats.", "note": "This is one small glass. Its step scatters from glass to glass by 0.6 to 1.2 V, depending on the layer, so only the mean of many is a prediction. A state's shares are as our DFT code divides it among the atoms, and another division would give other shares.", "caution": "Some of these results are doubtful; see the notes after them.", "zero_of_the_shifts": "The blank only adds HfO₂ to HfO₂, which should shift nothing, yet its vacuum step lies 0.26 ± 0.05 V from that of the stack with no layer, for an unknown cause. So the zero of these shifts is unsure by about that much, and those from the blank were mostly more negative than the measured ones. This layer's mean shift is negative from the blank and positive from the stack with no layer, so the calculation doesn't show which way it moves a threshold.", "threshold_shift_of_all_cells_V": {"mean": -0.151, "standard_error": 0.07, "cells": 128, "mean_from_the_stack_with_no_layer": 0.113}, "r2SCAN": {"vacuum_step_hafnia_less_silica_eV": -1.29, "slab_gap_eV": 3.361, "highest_filled_state_shares": {"O": 0.95, "Si": 0.0, "Hf": 0.03, "Nb": 0.01, "Dy": 0.0}, "lowest_empty_state_shares": {"O": 0.3, "Si": 0.01, "Hf": 0.03, "Nb": 0.65, "Dy": 0.01}, "threshold_shift_V": 0.517, "largest_force_left_eV_per_angstrom": 0.064, "dopants": {"Dy": {"effective_coordination_number": 5.16, "oxygen_bond_angstrom": 2.242, "share_of_its_oxygens_on_Si": 0.18, "share_of_its_oxygens_on_Hf": 0.64}, "Nb": {"effective_coordination_number": 4.94, "oxygen_bond_angstrom": 1.928, "share_of_its_oxygens_on_Si": 0.14, "share_of_its_oxygens_on_Hf": 0.71}}, "Si_O_Si_bridges": 41, "oxygens_on_one_Si": 14, "O_O_bonds": 0}, "structure_from_the_learned_potentials": {"cell_angstrom": [10.5, 10.5, 30.0], "elements": "O O O O O O Si O O O O Si O Si O O O O O O Si Si O O O Si O O Si Si O O Si O O O Si Si O O O Si O Si O Si O O O O O Si Si Si O O Si Si O Si O Si O Si O O O Si O O O Si O O O Hf O O O Hf Hf Hf O O O Hf Hf O O O O O O O O O O O Hf O O Hf O Hf O Hf O O Hf Hf O O Hf O O Hf Hf Hf O O O O O Hf Hf Hf O O O O O O Hf O O O Hf Hf O O Hf Hf O O Nb O O O O O Dy Nb O O O Nb Nb O O O O O O O O Nb Nb Dy O O", "tags": "10001101011011010100010001101011110100110100101110011000110110110010001012112222121121221212222111111221211221212112211222212111121221121112221211111111111111111111111111", "positions_angstrom": [[5.83, 7.048, 10.133], [0.661, 9.747, 8.419], [6.392, 0.08, 6.154], [7.056, 6.276, 8.044], [7.8, 3.708, 12.074], [6.445, 4.561, 9.828], [3.548, 4.322, 8.666], [1.348, 1.63, 12.749], [1.014, 5.761, 5.796], [2.014, 8.984, 10.604], [4.74, 2.142, 13.332], [2.032, 4.522, 6.095], [7.191, 8.924, 11.182], [6.126, 8.667, 10.004], [0.21, 8.219, 6.301], [8.452, 2.246, 9.755], [8.786, 9.761, 7.144], [3.842, 5.334, 9.856], [6.623, 9.384, 8.568], [3.448, 2.837, 9.313], [7.683, 5.137, 8.975], [6.6, 9.821, 17.077], [4.848, 4.446, 7.696], [6.923, 8.059, 6.219], [3.56, 4.6, 5.443], [10.279, 6.433, 9.854], [5.318, 4.948, 12.01], [0.083, 6.417, 8.207], [1.589, 10.196, 9.63], [8.781, 2.547, 8.168], [5.902, 10.148, 13.55], [3.31, 7.057, 11.576], [3.4, 8.654, 11.373], [3.421, 9.266, 12.886], [0.452, 0.403, 6.041], [2.59, 4.958, 12.835], [10.4, 6.648, 6.597], [6.131, 1.59, 6.721], [1.055, 5.739, 10.639], [9.102, 8.255, 13.349], [1.228, 3.154, 5.646], [1.972, 6.162, 11.965], [7.602, 1.926, 7.281], [0.953, 1.858, 6.607], [10.022, 7.822, 10.717], [5.069, 4.354, 6.09], [8.837, 5.689, 9.988], [3.638, 8.846, 18.381], [9.306, 1.521, 12.062], [2.431, 1.623, 7.216], [10.278, 2.245, 7.661], [0.28, 0.862, 11.876], [8.066, 2.259, 11.343], [3.51, 1.493, 8.409], [5.62, 2.829, 5.77], [5.017, 1.381, 7.875], [6.06, 1.234, 13.164], [6.823, 4.814, 12.78], [8.871, 6.285, 6.111], [5.316, 5.562, 10.477], [0.726, 0.858, 10.322], [7.275, 6.494, 6.452], [0.99, 7.2, 12.794], [10.341, 8.254, 12.288], [2.263, 4.556, 7.707], [8.531, 4.134, 8.036], [4.681, 9.206, 10.55], [10.399, 9.663, 6.973], [6.222, 5.468, 5.697], [3.064, 0.186, 9.218], [9.942, 2.784, 14.947], [7.186, 9.444, 7.033], [6.228, 4.434, 14.242], [4.161, 10.31, 24.545], [1.006, 10.211, 17.332], [9.378, 7.994, 20.453], [9.397, 2.663, 22.543], [7.657, 7.87, 24.499], [7.663, 10.312, 24.547], [5.908, 3.911, 24.127], [5.512, 3.099, 20.475], [7.66, 1.252, 23.022], [3.396, 7.754, 15.754], [6.849, 1.285, 20.396], [4.158, 2.617, 24.494], [2.334, 2.379, 20.381], [4.163, 6.497, 23.021], [9.41, 0.133, 22.733], [2.061, 7.088, 18.798], [4.158, 5.06, 24.553], [2.015, 3.388, 18.639], [2.403, 2.657, 22.542], [0.663, 5.057, 24.557], [9.405, 7.911, 22.542], [5.912, 0.134, 22.73], [8.196, 6.384, 20.835], [0.887, 4.009, 20.71], [7.868, 9.154, 20.901], [2.274, 5.345, 19.854], [3.474, 1.936, 17.106], [5.903, 3.175, 18.535], [5.913, 9.162, 24.119], [5.906, 2.66, 22.539], [3.114, 10.494, 17.275], [7.658, 5.062, 24.557], [9.508, 4.768, 20.591], [7.974, 3.616, 20.104], [0.653, 2.615, 24.498], [9.407, 3.912, 24.132], [6.101, 9.874, 20.549], [5.912, 5.381, 22.737], [8.483, 5.597, 16.037], [7.66, 6.5, 23.027], [3.637, 6.598, 20.802], [4.305, 4.491, 15.82], [2.414, 9.159, 24.12], [0.664, 6.494, 23.024], [7.733, 2.155, 18.687], [0.499, 6.513, 20.913], [2.419, 7.906, 22.535], [7.653, 2.619, 24.5], [4.167, 7.868, 24.493], [9.411, 5.385, 22.745], [2.705, 8.348, 20.415], [4.16, 1.248, 23.02], [7.187, 8.205, 13.01], [4.235, 1.58, 20.868], [7.382, 0.769, 17.066], [0.664, 1.289, 20.881], [0.668, 7.865, 24.491], [0.257, 9.818, 12.4], [2.412, 5.379, 22.734], [9.411, 9.164, 24.125], [4.232, 9.388, 20.932], [7.202, 1.763, 14.235], [0.661, 10.306, 24.55], [9.66, 9.173, 16.683], [4.002, 3.93, 13.854], [3.763, 4.023, 20.497], [2.408, 0.131, 22.731], [0.659, 1.247, 23.024], [2.409, 3.911, 24.127], [7.689, 8.817, 16.415], [5.913, 7.91, 22.535], [2.795, 3.693, 16.849], [2.513, 3.068, 14.966], [0.726, 9.16, 20.502], [5.53, 6.698, 17.412], [8.031, 3.17, 16.892], [9.533, 9.132, 18.669], [1.206, 1.34, 14.752], [3.758, 7.132, 17.47], [3.38, 5.258, 17.981], [5.146, 9.917, 16.289], [1.058, 4.62, 16.47], [4.324, 9.115, 14.541], [10.092, 5.727, 16.848], [2.815, 10.331, 15.282], [9.65, 0.286, 15.452], [9.616, 1.39, 18.712], [6.22, 9.596, 18.619], [5.537, 7.756, 14.199], [0.069, 7.471, 16.367], [9.777, 5.566, 18.683], [7.416, 6.286, 12.649], [8.529, 1.882, 15.53], [0.42, 0.153, 19.266], [6.427, 4.824, 16.512], [2.319, 0.644, 19.162], [6.717, 1.396, 11.676]]}, "structure_after_r2SCAN": {"cell_angstrom": [10.5, 10.5, 30.0], "elements": "O O O O O O Si O O O O Si O Si O O O O O O Si Si O O O Si O O Si Si O O Si O O O Si Si O O O Si O Si O Si O O O O O Si Si Si O O Si Si O Si O Si O Si O O O Si O O O Si O O O Hf O O O Hf Hf Hf O O O Hf Hf O O O O O O O O O O O Hf O O Hf O Hf O Hf O O Hf Hf O O Hf O O Hf Hf Hf O O O O O Hf Hf Hf O O O O O O Hf O O O Hf Hf O O Hf Hf O O Nb O O O O O Dy Nb O O O Nb Nb O O O O O O O O Nb Nb Dy O O", "tags": "10001101011011010100010001101011110100110100101110011000110110110010001012112222121121221212222111111221211221212112211222212111121221121112221211111111111111111111111111", "positions_angstrom": [[5.85, 7.068, 10.126], [0.661, 9.747, 8.419], [6.392, 0.08, 6.154], [7.056, 6.276, 8.044], [7.888, 3.799, 12.036], [6.445, 4.565, 9.827], [3.548, 4.322, 8.666], [1.448, 1.671, 12.65], [1.014, 5.761, 5.796], [2.015, 9.003, 10.596], [4.82, 2.296, 13.286], [2.032, 4.522, 6.095], [7.209, 8.96, 11.176], [6.14, 8.687, 10.005], [0.21, 8.219, 6.301], [8.503, 2.268, 9.748], [8.786, 9.761, 7.144], [3.86, 5.328, 9.862], [6.623, 9.384, 8.568], [3.448, 2.837, 9.313], [7.683, 5.137, 8.975], [6.828, 10.105, 16.988], [4.848, 4.446, 7.696], [6.923, 8.059, 6.219], [3.56, 4.6, 5.443], [10.28, 6.45, 9.851], [5.393, 5.034, 12.026], [0.083, 6.417, 8.207], [1.586, 10.21, 9.619], [8.781, 2.547, 8.168], [5.944, 10.293, 13.451], [3.344, 7.101, 11.539], [3.416, 8.699, 11.349], [3.454, 9.328, 12.85], [0.452, 0.403, 6.041], [2.638, 5.021, 12.79], [10.4, 6.648, 6.597], [6.131, 1.59, 6.721], [1.071, 5.775, 10.624], [9.176, 8.332, 13.354], [1.228, 3.154, 5.646], [2.001, 6.215, 11.931], [7.602, 1.926, 7.281], [0.953, 1.858, 6.607], [10.027, 7.847, 10.707], [5.069, 4.354, 6.09], [8.836, 5.71, 9.982], [3.899, 9.218, 18.306], [9.365, 1.588, 12.056], [2.431, 1.623, 7.216], [10.278, 2.245, 7.661], [0.324, 0.915, 11.838], [8.134, 2.335, 11.327], [3.51, 1.493, 8.409], [5.62, 2.829, 5.77], [5.017, 1.381, 7.875], [6.124, 1.38, 13.105], [6.931, 4.902, 12.763], [8.871, 6.285, 6.111], [5.334, 5.588, 10.469], [0.724, 0.892, 10.276], [7.275, 6.494, 6.452], [1.035, 7.259, 12.766], [10.386, 8.308, 12.259], [2.263, 4.556, 7.707], [8.531, 4.134, 8.036], [4.695, 9.231, 10.52], [10.399, 9.663, 6.973], [6.222, 5.468, 5.697], [3.064, 0.186, 9.218], [10.026, 3.02, 14.601], [7.186, 9.444, 7.033], [6.38, 4.512, 14.231], [4.463, 10.726, 24.415], [1.264, 10.562, 17.216], [9.638, 8.387, 20.339], [9.699, 3.079, 22.414], [7.959, 8.286, 24.37], [7.965, 10.729, 24.418], [6.21, 4.327, 23.998], [5.809, 3.497, 20.324], [7.962, 1.668, 22.893], [3.475, 8.082, 15.714], [6.987, 1.641, 20.087], [4.461, 3.033, 24.365], [2.619, 2.753, 20.26], [4.465, 6.913, 22.892], [9.712, 0.549, 22.604], [2.296, 7.503, 18.741], [4.46, 5.476, 24.423], [2.166, 3.682, 18.532], [2.705, 3.073, 22.412], [0.966, 5.473, 24.428], [9.707, 8.327, 22.412], [6.214, 0.55, 22.6], [8.475, 6.765, 20.716], [1.17, 4.404, 20.643], [8.206, 9.62, 20.833], [2.521, 5.753, 19.791], [3.776, 2.299, 17.061], [6.224, 3.706, 18.37], [6.215, 9.578, 23.99], [6.208, 3.076, 22.41], [3.402, 10.86, 17.179], [7.96, 5.478, 24.427], [9.772, 5.104, 20.516], [8.227, 3.93, 20.049], [0.956, 3.031, 24.368], [9.709, 4.328, 24.002], [6.396, 10.214, 20.407], [6.214, 5.797, 22.608], [8.534, 5.954, 16.037], [7.962, 6.916, 22.898], [3.914, 7.017, 20.679], [4.383, 4.834, 15.7], [2.716, 9.575, 23.99], [0.966, 6.91, 22.895], [8.015, 2.538, 18.521], [0.759, 6.899, 20.795], [2.721, 8.322, 22.406], [7.955, 3.035, 24.37], [4.469, 8.284, 24.363], [9.714, 5.801, 22.615], [2.988, 8.786, 20.305], [4.462, 1.664, 22.89], [7.261, 8.294, 13.017], [4.506, 1.999, 20.756], [7.527, 1.099, 17.023], [0.948, 1.676, 20.756], [0.971, 8.281, 24.362], [0.291, 9.875, 12.355], [2.714, 5.795, 22.605], [9.713, 9.58, 23.995], [4.528, 9.797, 20.844], [7.285, 1.851, 14.167], [0.964, 10.722, 24.421], [9.921, 9.44, 16.586], [4.133, 4.109, 13.799], [4.045, 4.415, 20.306], [2.71, 0.547, 22.602], [0.961, 1.663, 22.895], [2.712, 4.327, 23.998], [7.946, 9.169, 16.268], [6.215, 8.326, 22.406], [2.91, 4.003, 16.762], [2.663, 3.254, 14.922], [0.978, 9.552, 20.389], [5.675, 6.976, 17.336], [8.338, 3.468, 16.716], [9.788, 9.483, 18.543], [1.348, 1.578, 14.671], [3.931, 7.48, 17.407], [3.443, 5.609, 17.858], [5.365, 10.176, 16.212], [1.114, 4.776, 16.329], [4.433, 9.342, 14.467], [10.201, 5.956, 16.734], [3.07, 10.679, 15.182], [9.861, 0.594, 15.409], [9.867, 1.746, 18.608], [6.53, 9.734, 18.52], [5.634, 7.923, 14.212], [0.258, 7.69, 16.299], [10.031, 5.803, 18.582], [7.49, 6.385, 12.629], [8.688, 2.146, 15.359], [0.689, 0.523, 19.143], [6.522, 5.084, 16.488], [2.597, 0.971, 19.07], [6.761, 1.512, 11.613]]}, "notes_on_the_results": {"known_limit": "Where our DFT code holds a lanthanide's 4f shell in the core, it uses pslibrary's PAW files with an added f projector. That projector was set by agreement with VASP, so a repeat in VASP isn't wholly independent. "}, "run_times": ["melt and quench of 2 cells with the learned potential PET-MAD, 64 runs (170 atoms): 2,602 to 6,623 s each on 4 vCPUs (AMD EPYC, Intel Xeon).", "r²SCAN relaxation in our DFT code, 128 runs (170 atoms): 112 to 731 s each on 16 vCPUs (AMD EPYC, Intel Xeon).", "HSE06 single point in our DFT code, 4 runs (170 atoms): 587 to 910 s each on 16 vCPUs (AMD EPYC, Intel Xeon)."]}